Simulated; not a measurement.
{"formula": "Na2CdBr4", "space_group": "Cmmm", "property": "effective masses", "method": {"name": "r²SCAN+rVV10 without spin–orbit coupling or phonons, as the bare bands' conductivity masses, averaged over each edge's carriers at 300 K", "program": "The DFT code and BoltzTraP2 26.3.1", "known_error": "In our tests against HSE06 with spin–orbit coupling, r²SCAN's mean masses were 8% off for the electrons of 12 semiconductors and 13% off for the holes of nine, which were mostly too light."}, "notes": ["A carrier's mass is the harmonic mean over directions.", "The distance to the next band is the least at one k-point, among the states within 0.1 eV of the edge.", "Coordinates of k are in the reciprocal axes of the conventional cell.", "The remaining notes are on the crystal's structure and ground state.", "The gap of a halide in r²SCAN+rVV10 is typically 25 to 35% too narrow, by our tests."], "values": {"electron_mass_mₑ": 0.39, "electron_masses_by_direction_mₑ": {"along c": 0.34, "along b": 0.41, "along a": 0.42}, "electron_density_of_states_mass_mₑ": 0.38, "effective_density_of_conduction_states_at_300_K_per_cm3": 5.9e+18, "conduction_bottom_at": "Γ", "distance_to_the_next_conduction_band_eV": 2.27, "hole_mass_mₑ": 3.0, "hole_masses_by_direction_mₑ": {"along c": 2.0, "along a": 3.6, "along b": 4.2}, "hole_density_of_states_mass_mₑ": 17, "effective_density_of_valence_states_at_300_K_per_cm3": 1.7e+21, "valence_top_at": "near k = (0.5, 0, 0)", "distance_to_the_next_valence_band_eV": 0.0}, "structure": {"cell": {"a": 8.31, "b": 11.697, "c": 4.069}, "sites": [["Na", "4e", 0.25, 0.25, 0], ["Cd", "2c", 0.5, 0, 0.5], ["Br", "4g", 0.2673, 0, 0], ["Br", "4j", 0, 0.2618, 0.5]], "relaxed_in": "r²SCAN+rVV10", "starting_structure": "a calculated one, made by putting other elements into a structure from the Materials Project or the Crystallography Open Database and relaxing it with the learned potential PET-OMat"}, "ground_state": {"method": "r²SCAN+rVV10", "program": "dft", "energy_above_hull_meV_per_atom": 5, "magnetic_order": "none"}, "run_times": {"this_property": ["r²SCAN+rVV10 single point with band energies, 2 runs (7 atoms, 54 k-points): 6 s (bands at 1 k-point) and 11 s (bands at 54 k-points) on 4 vCPUs (Intel Xeon).", "r²SCAN+rVV10 single point with band energies, 5 runs (7 atoms, 54 k-points): from 4 s (bands at 244 k-points) to 14 s (bands at 320 k-points) on 16 vCPUs, summing to 40 s.", "BoltzTraP2, band interpolation and Boltzmann transport (7 atoms, 8 bands, 813 irreducible k-points): 25 s on 4 vCPUs (Intel Xeon).", "Together these used 13 vCPU-minutes."]}}